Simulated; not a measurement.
{"formula": "Ti4AlC2Bi", "space_group": "P-6m2", "property": "plasma frequency and Fermi velocity", "method": {"name": "r²SCAN", "program": "The DFT code and BoltzTraP2 26.3.1", "known_error": "In our tests on 28 metals, its plasma frequencies missed the measured ones by 13% in the median and were mostly too high, most of all in the magnets Fe and FeSn, at 1.7 and 2.6 times the measured."}, "notes": ["BoltzTraP2 interpolated the bands from 2400 irreducible k-points. The sums over the Fermi surface are at 300 K, without spin–orbit coupling. The plasma frequency is Drude's, unscreened. All electrons are taken to have one mean free path λ, which isn't calculated. Correlations that make electrons heavier are left out."], "structure": {"cell": {"a": 3.173, "c": 13.655}, "sites": [["Ti", "2g", 0, 0, 0.3257], ["Ti", "2h", "1/3", "2/3", 0.1644], ["Al", "1a", 0, 0, 0], ["C", "2i", "2/3", "1/3", 0.2468], ["Bi", "1d", "1/3", "2/3", 0.5]], "relaxed_in": "r²SCAN", "starting_structure": "a calculated one from the Open Quantum Materials Database"}, "values": {"plasma_frequency_eV": 4.09, "rms_fermi_velocity_1e5_m_per_s": 4.97, "resistivity_times_mean_free_path_1e-16_ohm_m2": 15.5, "lowest_plasma_frequency_eV": 1.91, "highest_plasma_frequency_eV": 4.82, "resistivity_times_mean_free_path_along_best_axis_1e-16_ohm_m2": 11.4, "resistivity_times_mean_free_path_along_worst_axis_1e-16_ohm_m2": 57.1}, "ground_state": {"method": "r²SCAN", "program": "dft", "energy_above_hull_meV_per_atom": 69, "magnetic_order": "none"}, "notes_on_the_results": {"notes": ["The plasma frequency is 4.82 eV in the ab plane and 1.91 along c, with a root mean square of 4.09. On their own k-mesh, these sums have 0.38 states per eV and atom at the Fermi level.", "The resistivity times λ is 11.4 × 10⁻¹⁶ Ω m² in the ab plane and 57.1 along c, with a harmonic mean of 15.5."]}, "run_times": {"this_property": ["r²SCAN single point with band energies, 2 runs (8 atoms, 432 k-points): 15 s (bands at 81 k-points) and 28 s (bands at 144 k-points) on 4 vCPUs (AMD EPYC).", "r²SCAN single point with band energies, 8 runs (8 atoms, 432 k-points): from 10 s (bands at 340 k-points) to 27 s (bands at 1,200 k-points) on 16 vCPUs (AMD EPYC), summing to 2.2 min.", "BoltzTraP2, band interpolation and Boltzmann transport, 5 runs (8 atoms, 7 bands): from 5 s (81 irreducible k-points) to 59 s (2,400 irreducible k-points) on 4 vCPUs (AMD EPYC), summing to 86 s.", "Together these used 43 vCPU-minutes."]}}